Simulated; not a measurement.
{"what": "The least recoil energy that knocks Zr off a surface, as in sputtering and in the ion step of plasma atomic layer etching", "surface": "bare Zr(0001)", "kick": "It's given to the Zr atom, along the outward normal.", "series": "Other records change the material, its ending, the modifier, its coverage, the kicked atoms or the angle.", "method": "Born–Oppenheimer molecular dynamics in plane-wave PAW DFT, with r²SCAN in VASP, a cutoff of 400 eV and no dipole correction. It has a shifted 2×2 mesh, Gaussian smearing of 0.2 eV, whose free energy it follows, and the PAW file Zr_sv.", "search": "The kicked atoms are given one common velocity, and the rest start still, at 0 K. Velocity Verlet moves them on VASP's forces, with no thermostat and a time step that keeps each move under about 0.1 Å. As bonds stretch, the electrons are solved again from spin-polarised starts, and a lower state is taken. A trial near the threshold then goes back to about where that state became the lower. The energy that it still gains is added to the outward motion of the kicked atoms and their ligands. A trial ends once the leading atom has turned back, or has come clear, with whatever it carries, by 2.5 Å more than the covalent radii's sum and at least 4 Å, or by 0.8 Å less once it's over the whole slab and pulled by under 0.2 eV/Å. One that does neither in 1.6 ps or 700 steps, or that nears the slab's next image, counts as not leaving. One that is clear counts as leaving if it has energy to spare. That is its kinetic energy along the normal, less the binding that remains and the numerical drift of the total energy, of which a hot molecule, or one with atoms that weren't kicked, is charged only its rise's share. The binding comes from the slab and the fragment calculated apart, each neutral and as it stands. Kicks are tried until one that takes it off and one that doesn't lie within 6%. That assumes that a stronger kick never does less, which can fail where the atom runs into others or can take them with it.", "limits": "This is one site and one direction, and counts only the first flight. What leaves is taken to be neutral, and the electrons stay in their lowest state that was found. Their total spin is free to change, which a real flight may be too quick for, and would then cost more. There are no vibrations, which would spread the threshold, and no spin–orbit coupling, which would lower it for a heavy open-shell atom. It isn't the ion energy at which sputtering begins, since an ion passes on only part of its energy, and that has to be turned outwards.", "check_against_measurements": "Three thresholds in r²SCAN were checked against electron-beam damage. A threshold's largest part is the energy to free an atom, which was checked by 24 elements' cohesive energies, without zero-point or spin–orbit terms. In r²SCAN those are a mean of 0.36 eV (6%) off, and the differences between elements 0.51 eV (25%), of which 94% have the right sign. The three thresholds meet the marks that were set beforehand, but those differences miss theirs, of 20%, so a comparison between elemental solids is rough. Zr's own cohesive energy is 5.66 eV, 9.4% under the measured one (Kittel, 2005).", "slab": "Zr₆₀, over 109 Å². The slab was cut from the bulk crystal, with 5 atomic layers. The lowest 2 are held at the bulk's places. Its lattice is r²SCAN+rVV10's, from our DFT code. Its free atoms were relaxed in r²SCAN in VASP, to a largest force of 0.03 eV/Å. The relaxation was local, and in this one cell, so it can miss a reconstruction of the real face.", "threshold_in_r²SCAN": {"no_threshold": "The search was stopped unfinished, for want of computing time. A kick of 7.79 eV took the Zr off, as Zr. The threshold may be much lower."}, "doubts": ["Some of these results are doubtful; see the notes after them."], "the_kicked_atoms": {"about": "In r²SCAN, before the kick. Bonds are judged by distance, up to 1.25 times the covalent radii's sum, but none is counted between a compound's cations, and only one for an H on a non-metal. Bader's charges scatter by about 0.1 e between like atoms.", "kicked_mass_Da": 91.2, "depth_of_the_Zr_under_the_highest_atom_Å": 0.04, "bonds_to_the_rest_Å": {"Zr–Zr": [3.06, 3.06, 3.06, 3.22, 3.23, 3.23, 3.24, 3.24, 3.25]}, "Bader_charges_e": {"the_kicked_Zr": -0.17, "mean_of_the_atoms_that_hold_it": {"Zr": -0.04}}, "the_slab's_moment_μB": 0.52}, "frozen_removal_energy": {"about": "The energy to take the kicked atoms far away with every atom frozen, theirs and the slab's, as single points on the r²SCAN structure. The slab and the free atoms are each neutral, and each the lowest that a few starting spins led to. The other methods start from r²SCAN's electronic states, and only rVV10 has long-range dispersion. Nothing relaxes, so it's more than a desorption energy.", "eV": {"r²SCAN": 6.89, "r²SCAN+rVV10": 7.18, "PBEsol": 8.09, "RPBE": 6.65}, "the_methods": "agree that it costs energy", "spread_eV": 1.43, "spread_%_of_r²SCAN's": 20.8, "moments_in_r²SCAN_μB": {"free Zr": 4, "the slab that is left": 1.73}, "note": "That is r²SCAN's lowest state of the free atom, but the real one's has 2 unpaired electrons, by ASE's table. The slab that is left has 0.4 μB in PBEsol and 0.5 μB in RPBE."}, "trials_in_r²SCAN": [{"kick_eV": 7.79, "outcome": "Zr leaves", "after_fs": 228, "steps_calculated": 81, "highest_rise_Å": 5.27, "kinetic_energy_along_the_normal_eV": 0.68, "binding_that_remains_eV": 0.35, "spare_eV": 0.36, "drift_of_the_total_energy_%_of_the_kick": -0.4}, {"kick_eV": 9.945, "outcome": "Zr leaves", "after_fs": 155, "steps_calculated": 61, "highest_rise_Å": 5.24, "kinetic_energy_along_the_normal_eV": 2.99, "binding_that_remains_eV": 0.31, "spare_eV": 2.61, "gained_by_changes_of_spin_state_eV": 0.04, "drift_of_the_total_energy_%_of_the_kick": 0.6}], "the_slowest_flight_that_left": {"about": "In r²SCAN, after the kick of 7.79 eV. The rise, the kinetic energy and the pull are along the normal, for the centre of mass of the kicked atoms with any ligands that hung on them, less any that have broken away. Their moment is that within the PAW spheres, which hold only part of it.", "columns": ["fs", "rise_Å", "kinetic_energy_eV", "the_cell's_potential_energy_eV", "pull_back_eV_per_Å", "moment_μB"], "rows": [[14.18, 0.57, 7.33, 0.45, 1.27, 0.02], [25.81, 1.02, 6.64, 1.1, 1.83, 0.19], [40.67, 1.55, 5.72, 1.91, 1.79, 1.25], [56.83, 2.09, 4.64, 2.9, 2.2, 1.46], [71.87, 2.53, 3.65, 3.87, 2.23, 1.58], [92.37, 3.07, 2.74, 4.8, 1.72, 1.71], [112.18, 3.51, 2.04, 5.6, 1.43, 1.82], [140.35, 4.04, 1.39, 6.23, 1.03, 1.91], [174.39, 4.57, 0.96, 6.56, 0.6, 1.97], [210.39, 5.05, 0.74, 6.72, 0.34, 2.0]], "hardest_pull_eV_per_Å": 2.25, "at_a_rise_of_Å": 2.27, "as_Zr_comes_clear": {"angle_from_the_normal_deg": 1, "kinetic_energy_of_its_sideways_motion_eV": 0.0, "kinetic_energy_of_the_slab_eV": 0.37, "largest_move_of_an_atom_of_the_slab_Å": 0.16}}, "tests_of_the_method": {"The frozen removal energy in r²SCAN on a shifted 4×4 mesh": {"eV": 6.86, "difference_eV": -0.03, "difference_%": -0.4}}, "structure": {"about": "In Å, with atoms counted from 0.", "cell": [[11.206, 0.0, 0.0], [-5.603, 9.704, 0.0], [0.0, 0.0, 24.3]], "symbols": ["Zr", "Zr", "Zr", "Zr", "Zr", "Zr", "Zr", "Zr", "Zr", "Zr", "Zr", "Zr", "Zr", "Zr", "Zr", "Zr", "Zr", "Zr", "Zr", "Zr", "Zr", "Zr", "Zr", "Zr", "Zr", "Zr", "Zr", "Zr", "Zr", "Zr", "Zr", "Zr", "Zr", "Zr", "Zr", "Zr", "Zr", "Zr", "Zr", "Zr", "Zr", "Zr", "Zr", "Zr", "Zr", "Zr", "Zr", "Zr", "Zr", "Zr", "Zr", "Zr", "Zr", "Zr", "Zr", "Zr", "Zr", "Zr", "Zr", "Zr"], "positions": [[-1.868, 6.47, 2.0], [3.735, 0.0, 2.0], [0.934, 1.617, 2.0], [0.934, 4.852, 2.0], [0.934, 8.087, 2.0], [3.735, 3.235, 2.0], [3.735, 6.47, 2.0], [9.338, 0.0, 2.0], [6.537, 1.617, 2.0], [6.537, 4.852, 2.0], [-4.669, 8.087, 2.0], [-1.868, 3.235, 2.0], [-0.934, 4.852, 4.567], [-0.934, 8.087, 4.567], [1.868, 0.0, 4.567], [1.868, 3.235, 4.567], [1.868, 6.47, 4.567], [4.669, 1.617, 4.567], [4.669, 4.852, 4.567], [4.669, 8.087, 4.567], [7.47, 0.0, 4.567], [7.47, 3.235, 4.567], [-3.735, 6.47, 4.567], [-0.934, 1.617, 4.567], [-1.872, 6.459, 7.17], [3.727, -0.003, 7.171], [0.933, 1.608, 7.176], [0.929, 4.851, 7.175], [0.934, 8.083, 7.172], [3.733, 3.231, 7.167], [3.733, 6.466, 7.171], [9.332, -0.004, 7.172], [6.535, 1.609, 7.173], [6.532, 4.846, 7.171], [-4.67, 8.084, 7.173], [-1.868, 3.231, 7.168], [-0.935, 4.842, 9.816], [-0.927, 8.089, 9.798], [1.875, -0.017, 9.832], [1.876, 3.24, 9.805], [1.861, 6.472, 9.816], [4.656, 1.62, 9.803], [4.668, 4.828, 9.805], [4.68, 8.1, 9.804], [7.467, -0.012, 9.824], [7.475, 3.242, 9.807], [-3.753, 6.467, 9.81], [-0.945, 1.617, 9.811], [-1.873, 6.484, 12.223], [3.774, 0.0, 12.252], [0.932, 1.629, 12.224], [0.936, 4.845, 12.251], [0.93, 8.08, 12.262], [3.729, 3.227, 12.264], [3.756, 6.467, 12.218], [9.337, 0.001, 12.247], [6.528, 1.639, 12.232], [6.532, 4.857, 12.25], [-4.675, 8.084, 12.265], [-1.877, 3.243, 12.261]], "held_atoms": [0, 1, 2, 3, 4, 5, 6, 7, 8, 9, 10, 11, 12, 13, 14, 15, 16, 17, 18, 19, 20, 21, 22, 23], "kicked_atoms": [48], "direction_of_the_kick": [0, 0, 1], "moves_of_over_0.2_Å_by_the_end_of_the_trial_at_7.79_eV": {"Zr 48": [0.03, 0.02, 5.27]}}, "notes_on_the_results": {"doubts": ["r²SCAN gives this metal's slab magnetic moments, which the real one probably lacks."]}, "run_times": ["r²SCAN relaxation in VASP, 2 runs (60 atoms): 6,088 to 15,087 s each on 32 vCPUs (Intel Xeon).", "single point in VASP (r²SCAN), 6 runs (59 to 60 atoms): 4,813 to 17,970 s each on 32 vCPUs (AMD EPYC, Intel Xeon).", "single points of a free atom or molecule in VASP, in several spin states (r²SCAN) (1 atoms): 1,186 s on 16 vCPUs (Intel Xeon).", "a leg of a r²SCAN trajectory in VASP, 15 runs (60 atoms): 4,797 to 22,902 s each on 32 vCPUs (AMD EPYC, Intel Xeon).", "single points in VASP (r²SCAN, r²SCAN+rVV10, PBEsol, RPBE), 2 runs (59 to 60 atoms): 5,272 to 9,290 s each on 32 vCPUs (AMD EPYC, Intel Xeon).", "single points of a free atom or molecule in VASP, in several spin states (r²SCAN, r²SCAN+rVV10, PBEsol, RPBE) (1 atoms): 1,006 s on 16 vCPUs (AMD EPYC).", "r²SCAN single point in VASP, with Bader's charges by critic2 (60 atoms): 5,217 s on 32 vCPUs (Intel Xeon)."]}